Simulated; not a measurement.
{"formula": "K3I2Br", "space_group": "Immm", "property": "spin–orbit splittings at the band edges", "method": {"name": "r²SCAN with spin–orbit coupling", "program": "dft", "known_error": "In our tests on 11 semiconductors with no atom heavier than tellurium, r²SCAN's split-off energies were typically 5% under the measured ones (in Carrier and Wei, arXiv:cond-mat/0403409), while its gaps are usually too narrow, and its spin splittings have had only one test against measurement (Sakano et al., arXiv:1205.3005)."}, "notes": ["The bands, and so the gap, were made self-consistent with spin–orbit coupling, with no atom moved.", "The crystal has an inversion, which with time reversal keeps every level twofold, so no band's spins are split.", "The remaining notes are on the crystal's structure and ground state.", "The gap of a halide in r²SCAN+rVV10 is typically 25 to 35% too narrow, by our tests.", "With spin–orbit coupling a gap in r²SCAN+rVV10 is usually too narrow, so it needn't be nearer the real one than the gap without."], "caution": "Some of these results are doubtful; see the notes after them.", "structure": {"cell": {"a": 4.832, "b": 6.874, "c": 14.554}, "sites": [["K", "2a", 0, 0, 0], ["K", "4i", 0, 0, 0.3451], ["I", "4j", 0.5, 0, 0.1699], ["Br", "2d", 0.5, 0, 0.5]], "relaxed_in": "r²SCAN+rVV10", "starting_structure": "a calculated one from the Alexandria database"}, "values": {"r²SCAN_gap_without_the_coupling_eV": 4.62, "r²SCAN_gap_with_the_coupling_eV": 4.36, "valence_top_at": "Γ", "conduction_bottom_at": "Γ", "valence_spin_splitting_meV": 0, "valence_spin_splitting_coefficient_α_eV_Å": 0, "conduction_spin_splitting_meV": 0, "conduction_spin_splitting_coefficient_α_eV_Å": 0}, "ground_state": {"method": "r²SCAN+rVV10", "program": "dft", "energy_above_hull_meV_per_atom": 8, "magnetic_order": "none"}, "notes_on_the_results": {"notes": ["Without the coupling, the valence edge at Γ has three levels within 155 meV. With it, the second pair of levels there lies 106 meV lower than the first, and the third 478 meV lower. The closest fit to one threefold level has a split-off energy of 410 meV. That doesn't count as a value, since without the coupling another level lies only 202 meV beyond them, and may be among those pairs.", "Without the coupling, the conduction edge isn't a threefold level that lies clear of the other bands, so it gets no split-off energy."]}, "run_times": {"this_property": ["r²SCAN single point, 2 runs (6 atoms): 8 s (48 k-points) and 11 s (160 k-points) on 4 vCPUs (Intel Xeon).", "r²SCAN single point with band energies, 2 runs (6 atoms, 48 k-points): 8 s (bands at 4 k-points) and 28 s (bands at 62 k-points) on 4 vCPUs (Intel Xeon).", "r²SCAN+SOC single point with band energies (6 atoms, 48 k-points, with a search for the band edges over many further k-points): 30 s on 16 vCPUs (Intel Xeon).", "Together these used 12 vCPU-minutes."]}}